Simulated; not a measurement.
{"formula": "CaCuSi", "space_group": "Imm2", "property": "Bader charges", "method": {"name": "r²SCAN, with Bader's analysis of the density", "program": "our DFT code", "known_error": "In our tests on over 100 crystals, our DFT code's and VASP's mean charges of an element differed by 0.01 e in the median, and by about 0.3 e at most, in perchlorates, where our DFT code's match a calculation with all the electrons."}, "notes": ["Sites are numbered by element in the order of the structure's list, and are given only where an element's atoms differ by 0.05 e or more.", "A Bader charge is not an oxidation state: in a salt it's usually smaller, and in an alloy it also counts how the atoms share the space.", "Our own script averages the atoms' charges, and gives any maximum of the density on a bond between two like atoms of a non-metal or metalloid to those atoms.", "Electrons between the atoms, as in an electride, count as an atom's unless the density has a maximum there."], "structure": {"cell": {"a": 4.254, "b": 21.074, "c": 7.32}, "sites": [["Ca", "2a", 0, 0, 0], ["Ca", "2b", 0, 0.5, 0.1021], ["Ca", "4d", 0, 0.1651, 0.0985], ["Ca", "4d", 0, 0.3314, 0.0031], ["Cu", "4d", 0, 0.0686, 0.3878], ["Cu", "4d", 0, 0.2271, 0.7217], ["Cu", "4d", 0, 0.3932, 0.3808], ["Si", "4d", 0, 0.1019, 0.7126], ["Si", "4d", 0, 0.2688, 0.3908], ["Si", "4d", 0, 0.4399, 0.7183]], "relaxed_in": "r²SCAN", "starting_structure": "a calculated one from the Alexandria database"}, "values": {"mean_charges_e": {"Ca": 1.35, "Cu": -0.49, "Si": -0.86}, "charges_of_unlike_sites_e": {"Si1": -0.86, "Si2": -0.9, "Si3": -0.81}, "mean_basin_volumes_Å3": {"Ca": 13.2, "Cu": 18.0, "Si": 23.5}}, "ground_state": {"method": "r²SCAN", "program": "our DFT code", "energy_above_hull_meV_per_atom": 2, "magnetic_order": "none"}, "run_times": {"this_property": ["Our DFT code, r²SCAN single point with Bader charges (18 atoms, 288 k-points): 33 s on 16 vCPUs (AMD EPYC)."]}}